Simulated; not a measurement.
{"formula": "CaRu2As2", "space_group": "I4/mmm", "property": "Seebeck coefficient against doping and temperature", "of": {"carriers": "holes"}, "method": {"name": "Boltzmann equation at a constant relaxation time, on HSE06's bands with spin–orbit coupling, as our own script fitted them to its levels and r²SCAN's", "program": "The DFT code and BoltzTraP2 26.3.1", "known_error": "In our tests on five undoped semimetals at 300 K, it had the wrong sign in two, and missed the measured coefficients by 8 to 79 μV/K, while it gave another, Fe₂VAl, a false gap of about 1 eV. In later tests with the DFT code on ScAs and WSi₂, whose bands overlap by over 1 eV, it had the right signs, and missed their small coefficients by up to 7 μV/K. Our only test on a doped crystal whose bands overlap by over 0.1 eV in r²SCAN was Cu₃SbSe₄, which is really a semiconductor, and there it missed measured coefficients by up to 370 μV/K."}, "notes": ["Each mass is that of one parabolic band with as many holes and the same conductivity or Seebeck coefficient. Those are of the holes alone, and count the undoped crystal's own among them. The Seebeck mass is null where no such band was found.", "The values without an axis are for grains of all orientations side by side.", "While one sign of carrier conducts, the coefficient depends on how the relaxation time changes with energy, and not on its length. The second set of values has scattering in proportion to the density of states, which in doped crystals missed measurements by more, nearly always falling short, and sometimes had the wrong sign. Among undoped semimetals it had the measured sign in CoSi, NbP, NbAs, TaAs and ScAs, but on r²SCAN's bands not in Fe₂VAl.", "Doping only moves the Fermi level in the static crystal's bands, which is crude at 10²¹ per cm³. Phonon drag and polarons are left out, and whether the crystal can be so doped or so heated isn't calculated."], "caution": "Some of these results are doubtful; see the notes after them.", "values": {"net_doping_per_cm3": [1e+18, 1e+19, 1e+20, 1e+21], "seebeck_coefficient_microvolt_per_K": {"300 K": [-1, -1, -1, -1], "600 K": [-2, -2, -2, -2], "900 K": [-2, -2, -2, -2]}, "seebeck_coefficient_with_scattering_by_density_of_states_microvolt_per_K": {"300 K": [-2, -2, -2, -3], "600 K": [-4, -4, -4, -8], "900 K": [-7, -7, -7, -12]}, "seebeck_coefficient_by_axis_microvolt_per_K": {"a": {"300 K": [-1, -1, -1, -1], "600 K": [-2, -2, -2, -2], "900 K": [-3, -3, -3, -3]}, "c": {"300 K": [-1, -1, -1, -1], "600 K": [-2, -2, -2, -2], "900 K": [-2, -2, -2, -2]}}, "conductivity_over_relaxation_time_1e18_per_ohm_m_s": {"300 K": [360, 360, 360, 350], "600 K": [360, 360, 360, 350], "900 K": [360, 360, 360, 350]}, "conductivity_over_relaxation_time_by_axis_1e18_per_ohm_m_s": {"a": {"300 K": [290, 290, 290, 280], "600 K": [290, 290, 290, 280], "900 K": [290, 290, 290, 280]}, "c": {"300 K": [500, 500, 500, 500], "600 K": [500, 500, 500, 500], "900 K": [500, 500, 500, 500]}}, "undoped_seebeck_coefficient_microvolt_per_K": {"300 K": -1, "600 K": -2, "900 K": -2}, "undoped_seebeck_coefficient_with_scattering_by_density_of_states_microvolt_per_K": {"300 K": -2, "600 K": -4, "900 K": -7}, "undoped_seebeck_coefficient_by_axis_microvolt_per_K": {"a": {"300 K": -1, "600 K": -2, "900 K": -3}, "c": {"300 K": -1, "600 K": -2, "900 K": -2}}, "undoped_conductivity_over_relaxation_time_1e18_per_ohm_m_s": {"300 K": 360, "600 K": 360, "900 K": 360}, "undoped_conductivity_over_relaxation_time_by_axis_1e18_per_ohm_m_s": {"a": {"300 K": 290, "600 K": 290, "900 K": 290}, "c": {"300 K": 500, "600 K": 500, "900 K": 500}}, "undoped_carriers_of_each_sign_per_cm3": {"300 K": 4.1e+21, "600 K": 4.1e+21, "900 K": 4.1e+21}, "fermi_level_below_the_valence_band_top_eV": {"300 K": [1.34, 1.34, 1.34, 1.42], "600 K": [1.33, 1.34, 1.34, 1.42], "900 K": [1.33, 1.33, 1.34, 1.41]}, "conductivity_mass_in_electron_masses": {"300 K": [0.57, 0.57, 0.57, 0.61], "600 K": [0.57, 0.57, 0.57, 0.62], "900 K": [0.58, 0.58, 0.58, 0.62]}, "seebeck_mass_in_electron_masses": {"300 K": [null, null, null, null], "600 K": [0.31, 0.31, 0.31, 0.31], "900 K": [0.32, 0.32, 0.32, 0.33]}, "overlap_of_these_bands_eV": 2.49}, "structure": {"cell": {"a": 4.179, "c": 10.365}, "sites": [["Ca", "2a", 0, 0, 0], ["Ru", "4d", 0, 0.5, 0.25], ["As", "4e", 0, 0, 0.3664]], "relaxed_in": "r²SCAN", "starting_structure": "a calculated one from the Materials Project"}, "ground_state": {"method": "r²SCAN", "program": "dft", "energy_above_hull_meV_per_atom": 0, "magnetic_order": "none"}, "notes_on_the_results": {"notes": ["The bands are r²SCAN's, corrected by a fit to HSE06's own levels at 61 k-points. Near the edges the fit misses a point that is left out of it by about 17 meV, on average.", "The bands have an overlap of 2.49 eV, against an overlap of 2.01 eV in r²SCAN with spin–orbit coupling. A narrow gap or an overlap can change much with the method, and these results with it.", "Within 0.3 eV of their top, the valence bands have maxima at a point near k = (0.16, 0.16, 1) (4 valleys) and at a point near k = (0.23, 0, 1) (4 valleys, 0.08 eV lower). Here k is in the reciprocal axes of the conventional cell. Valleys with a barrier of under 15 meV between them count as one.", "BoltzTraP2 interpolated the bands from 781 k-points that symmetry leaves distinct, and misses further points in and around the overlap by about 6 meV.", "If the real crystal has a gap, even HSE06 may leave it too narrow or closed, since the structure was relaxed without one, which can move the bonds that set it.", "The undoped crystal's own electrons and holes change the coefficient by 10 μV/K or more up to 10²⁰ per cm³ at 300 K, up to 10²¹ at 600 K and up to 10²¹ at 900 K, and the second set's often at heavier doping and lower temperature too. Those values, of which some even have their sign reversed, hang on the overlap, and on giving electrons and holes the same relaxation time.", "The undoped values hang on the overlap, and the coefficient above all on the assumption that electrons and holes have the same relaxation time.", "No doping that was calculated gives the coefficient the carriers' own sign, so they have no power factor."]}, "run_times": {"this_property": ["r²SCAN+SOC single point with band energies, 10 runs (5 atoms, 576 k-points): from 7 s (bands at 12 k-points) to 23 s (bands at 133 k-points) on 16 vCPUs (AMD EPYC), summing to 2.3 min.", "r²SCAN+SOC single point with band energies (5 atoms, 576 k-points, bands at 8 k-points): 17 s on 4 vCPUs (AMD EPYC).", "Gaussian-process model of a hybrid's correction to the bands, 4 runs: 1 to 2 s each on 4 vCPUs, summing to 7 s.", "HSE06+SOC single point with band energies, 3 runs (5 atoms, 75 k-points, light settings): from 3.3 min (bands at 15 k-points) to 4.0 min (bands at 19 k-points) on 16 vCPUs (AMD EPYC), summing to 11 min.", "BoltzTraP2, band interpolation and Boltzmann transport (5 atoms, 9 bands, 781 irreducible k-points): 32 s on 4 vCPUs (AMD EPYC).", "BoltzTraP2, band interpolation and search for valleys (5 atoms, 9 bands, 781 irreducible k-points): 25 s on 4 vCPUs (AMD EPYC).", "Together these used 3.6 vCPU-hours."]}}